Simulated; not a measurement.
{"formula": "BiTa7O19", "space_group": "P-6c2", "property": "shifts of the vibrations at Γ with pressure", "method": {"name": "harmonic modes at Γ, from force constants by perturbation theory in r²SCAN, in cells with 2% less and more volume, with the shape and atoms relaxed", "program": "The DFT code, with our own scripts for the modes and their slopes", "known_error": "In our tests on 14 insulators without moments, half of 62 measured slopes, all under 10 cm⁻¹ per GPa, were met within 0.4, and nine in ten within 1.1."}, "notes": ["A Grüneisen parameter is −d ln ν/d ln V, and a slope is that times the frequency over the bulk modulus, both at zero pressure and 0 K.", "Under 50 cm⁻¹ neither a Grüneisen parameter nor a slope counts as a value, since a small error in the forces can change them much.", "In our tests, two codes' Grüneisen parameters differed by up to 0.15 for lines above 170 cm⁻¹, and mostly by up to 0.4 for those from 90 to 150, and none under 90 was compared. For a line near 90 cm⁻¹ that pressure softens fast, they were −5.9 and −4.4.", "Polar modes are taken at their transverse frequencies.", "The vibrations are calculated without spin–orbit coupling, which can shift them with such heavy atoms.", "The remaining notes are on the crystal's structure and ground state.", "With spin–orbit coupling a gap in r²SCAN is usually too narrow, so it needn't be nearer the real one than the gap without."], "caution": "The crystal's structure or ground state is in some doubt; see the notes after the results.", "structure": {"cell": {"a": 6.226, "c": 20.055}, "sites": [["Bi", "2a", 0, 0, 0], ["Ta", "2c", "1/3", "2/3", 0], ["Ta", "12l", 0.0266, 0.3341, 0.1564], ["O", "4g", 0, 0, 0.134], ["O", "4h", "1/3", "2/3", 0.1669], ["O", "6k", 0.0437, 0.2922, 0.25], ["O", "12l", 0.0991, 0.3832, 0.0571], ["O", "12l", 0.4209, 0.0875, 0.6537]], "relaxed_in": "r²SCAN", "starting_structure": "a measured one from the Crystallography Open Database"}, "values": {"highest_mode_slope_cm-1_per_GPa": 4.5, "highest_mode_gruneisen_parameter": 0.92, "least_gruneisen_parameter_of_modes_from_50_cm-1": -2.11, "modes": [{"frequency_cm-1": 41, "symmetry": "E″", "allowed_in": "Raman", "gruneisen_parameter": null, "slope_cm-1_per_GPa": null, "kinetic_energy_and_motion": "Ta 67%, Bi 24%"}, {"frequency_cm-1": 46, "symmetry": "E′", "allowed_in": "Raman and infrared", "gruneisen_parameter": null, "slope_cm-1_per_GPa": null, "kinetic_energy_and_motion": "Ta 84%"}, {"frequency_cm-1": 50, "symmetry": "A2″", "allowed_in": "infrared", "gruneisen_parameter": null, "slope_cm-1_per_GPa": null, "kinetic_energy_and_motion": "Bi 78%, Ta 18%"}, {"frequency_cm-1": 52, "symmetry": "A2′", "allowed_in": "neither Raman nor infrared", "gruneisen_parameter": 10.2, "slope_cm-1_per_GPa": 2.6, "kinetic_energy_and_motion": "Bi 87%"}, {"frequency_cm-1": 55, "symmetry": "E″", "allowed_in": "Raman", "gruneisen_parameter": 4.5, "slope_cm-1_per_GPa": 1.2, "kinetic_energy_and_motion": "Bi 54%, Ta 45%"}, {"frequency_cm-1": 56, "symmetry": "E″", "allowed_in": "Raman", "gruneisen_parameter": -0.5, "slope_cm-1_per_GPa": -0.1, "kinetic_energy_and_motion": "Ta 94%"}, {"frequency_cm-1": 66, "symmetry": "E′", "allowed_in": "Raman and infrared", "gruneisen_parameter": 3.4, "slope_cm-1_per_GPa": 1.1, "kinetic_energy_and_motion": "Bi 67%, Ta 30%"}, {"frequency_cm-1": 90, "symmetry": "E″", "allowed_in": "Raman", "gruneisen_parameter": 1.4, "slope_cm-1_per_GPa": 0.6, "kinetic_energy_and_motion": "Ta 95%"}, {"frequency_cm-1": 94, "symmetry": "A1″", "allowed_in": "neither Raman nor infrared", "gruneisen_parameter": 1.1, "slope_cm-1_per_GPa": 0.5, "kinetic_energy_and_motion": "Ta 79%, O 21%"}, {"frequency_cm-1": 122, "symmetry": "A2′", "allowed_in": "neither Raman nor infrared", "gruneisen_parameter": 0.2, "slope_cm-1_per_GPa": 0.1, "kinetic_energy_and_motion": "Ta 75%, O 25%"}, {"frequency_cm-1": 130, "symmetry": "E″", "allowed_in": "Raman", "gruneisen_parameter": 0.7, "slope_cm-1_per_GPa": 0.4, "kinetic_energy_and_motion": "Ta 87%"}, {"frequency_cm-1": 135, "symmetry": "E′", "allowed_in": "Raman and infrared", "gruneisen_parameter": 1.6, "slope_cm-1_per_GPa": 1.1, "kinetic_energy_and_motion": "Ta 63%, O 25%"}, {"frequency_cm-1": 152, "symmetry": "E″", "allowed_in": "Raman", "gruneisen_parameter": 2.4, "slope_cm-1_per_GPa": 1.8, "kinetic_energy_and_motion": "Ta 55%, O 38%"}, {"frequency_cm-1": 153, "symmetry": "E′", "allowed_in": "Raman and infrared", "gruneisen_parameter": 2.4, "slope_cm-1_per_GPa": 1.9, "kinetic_energy_and_motion": "O 52%, Ta 48%"}, {"frequency_cm-1": 154, "symmetry": "A2″", "allowed_in": "infrared", "gruneisen_parameter": 0.7, "slope_cm-1_per_GPa": 0.6, "kinetic_energy_and_motion": "Ta 54%, O 44%"}, {"frequency_cm-1": 154, "symmetry": "A1′", "allowed_in": "Raman", "gruneisen_parameter": 1.2, "slope_cm-1_per_GPa": 0.9, "kinetic_energy_and_motion": "Ta 69%, O 31%"}, {"frequency_cm-1": 158, "symmetry": "A2′", "allowed_in": "neither Raman nor infrared", "gruneisen_parameter": 1.2, "slope_cm-1_per_GPa": 0.9, "kinetic_energy_and_motion": "Ta 83%, O 17%"}, {"frequency_cm-1": 160, "symmetry": "E′", "allowed_in": "Raman and infrared", "gruneisen_parameter": 1.5, "slope_cm-1_per_GPa": 1.2, "kinetic_energy_and_motion": "Ta 58%, O 42%"}, {"frequency_cm-1": 160, "symmetry": "A2″", "allowed_in": "infrared", "gruneisen_parameter": 1.8, "slope_cm-1_per_GPa": 1.4, "kinetic_energy_and_motion": "Ta 85%"}, {"frequency_cm-1": 164, "symmetry": "E″", "allowed_in": "Raman", "gruneisen_parameter": 2.7, "slope_cm-1_per_GPa": 2.2, "kinetic_energy_and_motion": "Ta 62%, O 38%"}, {"frequency_cm-1": 165, "symmetry": "A1″", "allowed_in": "neither Raman nor infrared", "gruneisen_parameter": 1.1, "slope_cm-1_per_GPa": 0.9, "kinetic_energy_and_motion": "Ta 94%"}, {"frequency_cm-1": 172, "symmetry": "A1′", "allowed_in": "Raman", "gruneisen_parameter": 0.09, "slope_cm-1_per_GPa": 0.1, "kinetic_energy_and_motion": "Ta 80%, O 20%"}, {"frequency_cm-1": 174, "symmetry": "E″", "allowed_in": "Raman", "gruneisen_parameter": 0.47, "slope_cm-1_per_GPa": 0.4, "kinetic_energy_and_motion": "Ta 64%, O 33%"}, {"frequency_cm-1": 176, "symmetry": "E′", "allowed_in": "Raman and infrared", "gruneisen_parameter": 0.37, "slope_cm-1_per_GPa": 0.3, "kinetic_energy_and_motion": "O 68%, Ta 31%"}, {"frequency_cm-1": 182, "symmetry": "E′", "allowed_in": "Raman and infrared", "gruneisen_parameter": 0.22, "slope_cm-1_per_GPa": 0.2, "kinetic_energy_and_motion": "O 64%, Ta 35%"}, {"frequency_cm-1": 186, "symmetry": "A2′", "allowed_in": "neither Raman nor infrared", "gruneisen_parameter": -1.22, "slope_cm-1_per_GPa": -1.1, "kinetic_energy_and_motion": "O 93%"}, {"frequency_cm-1": 191, "symmetry": "A1′", "allowed_in": "Raman", "gruneisen_parameter": -2.11, "slope_cm-1_per_GPa": -2.0, "kinetic_energy_and_motion": "O 98%"}, {"frequency_cm-1": 197, "symmetry": "A2″", "allowed_in": "infrared", "gruneisen_parameter": 0.59, "slope_cm-1_per_GPa": 0.6, "kinetic_energy_and_motion": "O 81%, Ta 17%"}, {"frequency_cm-1": 200, "symmetry": "A2′", "allowed_in": "neither Raman nor infrared", "gruneisen_parameter": -0.51, "slope_cm-1_per_GPa": -0.5, "kinetic_energy_and_motion": "O 72%, Ta 24%"}, {"frequency_cm-1": 202, "symmetry": "E′", "allowed_in": "Raman and infrared", "gruneisen_parameter": -1.08, "slope_cm-1_per_GPa": -1.1, "kinetic_energy_and_motion": "O 70%, Ta 30%"}, {"frequency_cm-1": 217, "symmetry": "A2′", "allowed_in": "neither Raman nor infrared", "gruneisen_parameter": 0.89, "slope_cm-1_per_GPa": 1.0, "kinetic_energy_and_motion": "Ta 49%, O 45%"}, {"frequency_cm-1": 217, "symmetry": "E″", "allowed_in": "Raman", "gruneisen_parameter": -0.06, "slope_cm-1_per_GPa": -0.1, "kinetic_energy_and_motion": "O 89%"}, {"frequency_cm-1": 218, "symmetry": "A1″", "allowed_in": "neither Raman nor infrared", "gruneisen_parameter": -0.27, "slope_cm-1_per_GPa": -0.3, "kinetic_energy_and_motion": "O 72%, Ta 28%"}, {"frequency_cm-1": 220, "symmetry": "E′", "allowed_in": "Raman and infrared", "gruneisen_parameter": -0.6, "slope_cm-1_per_GPa": -0.7, "kinetic_energy_and_motion": "O 53%, Ta 47%"}, {"frequency_cm-1": 222, "symmetry": "A1′", "allowed_in": "Raman", "gruneisen_parameter": 1.48, "slope_cm-1_per_GPa": 1.6, "kinetic_energy_and_motion": "O 58%, Ta 42%"}, {"frequency_cm-1": 226, "symmetry": "A2″", "allowed_in": "infrared", "gruneisen_parameter": 0.72, "slope_cm-1_per_GPa": 0.8, "kinetic_energy_and_motion": "Ta 62%, O 36%"}, {"frequency_cm-1": 229, "symmetry": "A2′", "allowed_in": "neither Raman nor infrared", "gruneisen_parameter": 1.89, "slope_cm-1_per_GPa": 2.2, "kinetic_energy_and_motion": "Ta 84%, O 16%"}, {"frequency_cm-1": 239, "symmetry": "A1″", "allowed_in": "neither Raman nor infrared", "gruneisen_parameter": 0.85, "slope_cm-1_per_GPa": 1.0, "kinetic_energy_and_motion": "Ta 67%, O 33%"}, {"frequency_cm-1": 240, "symmetry": "E″", "allowed_in": "Raman", "gruneisen_parameter": -0.12, "slope_cm-1_per_GPa": -0.1, "kinetic_energy_and_motion": "O 97%"}, {"frequency_cm-1": 241, "symmetry": "A1′", "allowed_in": "Raman", "gruneisen_parameter": 0.31, "slope_cm-1_per_GPa": 0.4, "kinetic_energy_and_motion": "O 51%, Ta 49%"}, {"frequency_cm-1": 256, "symmetry": "E′", "allowed_in": "Raman and infrared", "gruneisen_parameter": 0.85, "slope_cm-1_per_GPa": 1.1, "kinetic_energy_and_motion": "O 52%, Ta 47%"}, {"frequency_cm-1": 260, "symmetry": "A2″", "allowed_in": "infrared", "gruneisen_parameter": 2.6, "slope_cm-1_per_GPa": 3.4, "kinetic_energy_and_motion": "Ta 69%, O 29%"}, {"frequency_cm-1": 267, "symmetry": "E′", "allowed_in": "Raman and infrared", "gruneisen_parameter": 0.89, "slope_cm-1_per_GPa": 1.2, "kinetic_energy_and_motion": "O 57%, Ta 42%"}, {"frequency_cm-1": 275, "symmetry": "E″", "allowed_in": "Raman", "gruneisen_parameter": 1.01, "slope_cm-1_per_GPa": 1.4, "kinetic_energy_and_motion": "O 83%, Ta 17%"}, {"frequency_cm-1": 285, "symmetry": "E″", "allowed_in": "Raman", "gruneisen_parameter": 1.72, "slope_cm-1_per_GPa": 2.5, "kinetic_energy_and_motion": "O 59%, Ta 41%"}, {"frequency_cm-1": 292, "symmetry": "A2″", "allowed_in": "infrared", "gruneisen_parameter": 0.37, "slope_cm-1_per_GPa": 0.5, "kinetic_energy_and_motion": "O 88%"}, {"frequency_cm-1": 293, "symmetry": "E′", "allowed_in": "Raman and infrared", "gruneisen_parameter": 0.91, "slope_cm-1_per_GPa": 1.3, "kinetic_energy_and_motion": "O 79%, Ta 20%"}, {"frequency_cm-1": 304, "symmetry": "A2′", "allowed_in": "neither Raman nor infrared", "gruneisen_parameter": 1.69, "slope_cm-1_per_GPa": 2.6, "kinetic_energy_and_motion": "O 79%, Ta 21%"}, {"frequency_cm-1": 304, "symmetry": "E″", "allowed_in": "Raman", "gruneisen_parameter": 1.05, "slope_cm-1_per_GPa": 1.6, "kinetic_energy_and_motion": "O 75%, Ta 24%"}, {"frequency_cm-1": 309, "symmetry": "A1′", "allowed_in": "Raman", "gruneisen_parameter": 2.08, "slope_cm-1_per_GPa": 3.2, "kinetic_energy_and_motion": "O 79%, Ta 21%"}, {"frequency_cm-1": 310, "symmetry": "E′", "allowed_in": "Raman and infrared", "gruneisen_parameter": 0.83, "slope_cm-1_per_GPa": 1.3, "kinetic_energy_and_motion": "O 95%"}, {"frequency_cm-1": 312, "symmetry": "A1″", "allowed_in": "neither Raman nor infrared", "gruneisen_parameter": -0.37, "slope_cm-1_per_GPa": -0.6, "kinetic_energy_and_motion": "O 94%"}, {"frequency_cm-1": 319, "symmetry": "A2″", "allowed_in": "infrared", "gruneisen_parameter": 1.5, "slope_cm-1_per_GPa": 2.4, "kinetic_energy_and_motion": "O 96%"}, {"frequency_cm-1": 321, "symmetry": "E′", "allowed_in": "Raman and infrared", "gruneisen_parameter": 1.23, "slope_cm-1_per_GPa": 2.0, "kinetic_energy_and_motion": "O 80%, Ta 20%"}, {"frequency_cm-1": 323, "symmetry": "E′", "allowed_in": "Raman and infrared", "gruneisen_parameter": 0.87, "slope_cm-1_per_GPa": 1.4, "kinetic_energy_and_motion": "O 83%, Ta 17%"}, {"frequency_cm-1": 325, "symmetry": "E″", "allowed_in": "Raman", "gruneisen_parameter": 1.05, "slope_cm-1_per_GPa": 1.7, "kinetic_energy_and_motion": "O 79%, Ta 21%"}, {"frequency_cm-1": 327, "symmetry": "A1″", "allowed_in": "neither Raman nor infrared", "gruneisen_parameter": 1.38, "slope_cm-1_per_GPa": 2.2, "kinetic_energy_and_motion": "O 98%"}, {"frequency_cm-1": 345, "symmetry": "A2′", "allowed_in": "neither Raman nor infrared", "gruneisen_parameter": 0.12, "slope_cm-1_per_GPa": 0.2, "kinetic_energy_and_motion": "O 96%"}, {"frequency_cm-1": 349, "symmetry": "A1′", "allowed_in": "Raman", "gruneisen_parameter": 0.24, "slope_cm-1_per_GPa": 0.4, "kinetic_energy_and_motion": "O 98%"}, {"frequency_cm-1": 349, "symmetry": "E′", "allowed_in": "Raman and infrared", "gruneisen_parameter": 0.69, "slope_cm-1_per_GPa": 1.2, "kinetic_energy_and_motion": "O 76%, Ta 24%"}, {"frequency_cm-1": 356, "symmetry": "E′", "allowed_in": "Raman and infrared", "gruneisen_parameter": 1.08, "slope_cm-1_per_GPa": 1.9, "kinetic_energy_and_motion": "O 89%"}, {"frequency_cm-1": 357, "symmetry": "E″", "allowed_in": "Raman", "gruneisen_parameter": 0.58, "slope_cm-1_per_GPa": 1.0, "kinetic_energy_and_motion": "O 97%"}, {"frequency_cm-1": 365, "symmetry": "A2′", "allowed_in": "neither Raman nor infrared", "gruneisen_parameter": 1.08, "slope_cm-1_per_GPa": 2.0, "kinetic_energy_and_motion": "O 92%"}, {"frequency_cm-1": 374, "symmetry": "E′", "allowed_in": "Raman and infrared", "gruneisen_parameter": 0.94, "slope_cm-1_per_GPa": 1.8, "kinetic_energy_and_motion": "O 94%"}, {"frequency_cm-1": 384, "symmetry": "E″", "allowed_in": "Raman", "gruneisen_parameter": 1.36, "slope_cm-1_per_GPa": 2.6, "kinetic_energy_and_motion": "O 95%"}, {"frequency_cm-1": 394, "symmetry": "E′", "allowed_in": "Raman and infrared", "gruneisen_parameter": 1.21, "slope_cm-1_per_GPa": 2.4, "kinetic_energy_and_motion": "O 95%"}, {"frequency_cm-1": 407, "symmetry": "A2″", "allowed_in": "infrared", "gruneisen_parameter": -0.06, "slope_cm-1_per_GPa": -0.1, "kinetic_energy_and_motion": "O 99%"}, {"frequency_cm-1": 412, "symmetry": "A1′", "allowed_in": "Raman", "gruneisen_parameter": 0.68, "slope_cm-1_per_GPa": 1.4, "kinetic_energy_and_motion": "O 96%"}, {"frequency_cm-1": 413, "symmetry": "A1″", "allowed_in": "neither Raman nor infrared", "gruneisen_parameter": 0.59, "slope_cm-1_per_GPa": 1.2, "kinetic_energy_and_motion": "O 88%"}, {"frequency_cm-1": 428, "symmetry": "A2′", "allowed_in": "neither Raman nor infrared", "gruneisen_parameter": -0.08, "slope_cm-1_per_GPa": -0.2, "kinetic_energy_and_motion": "O 87%"}, {"frequency_cm-1": 433, "symmetry": "A1′", "allowed_in": "Raman", "gruneisen_parameter": 0.45, "slope_cm-1_per_GPa": 1.0, "kinetic_energy_and_motion": "O 79%, Ta 21%"}, {"frequency_cm-1": 450, "symmetry": "A2′", "allowed_in": "neither Raman nor infrared", "gruneisen_parameter": 0.92, "slope_cm-1_per_GPa": 2.1, "kinetic_energy_and_motion": "O 89%"}, {"frequency_cm-1": 466, "symmetry": "E″", "allowed_in": "Raman", "gruneisen_parameter": 2.71, "slope_cm-1_per_GPa": 6.3, "kinetic_energy_and_motion": "O 98%; stretches Ta–O"}, {"frequency_cm-1": 470, "symmetry": "A1″", "allowed_in": "neither Raman nor infrared", "gruneisen_parameter": 0.14, "slope_cm-1_per_GPa": 0.3, "kinetic_energy_and_motion": "O 96%"}, {"frequency_cm-1": 471, "symmetry": "A2″", "allowed_in": "infrared", "gruneisen_parameter": 0.13, "slope_cm-1_per_GPa": 0.3, "kinetic_energy_and_motion": "O 96%"}, {"frequency_cm-1": 477, "symmetry": "A1′", "allowed_in": "Raman", "gruneisen_parameter": 0.25, "slope_cm-1_per_GPa": 0.6, "kinetic_energy_and_motion": "O 95%"}, {"frequency_cm-1": 479, "symmetry": "E″", "allowed_in": "Raman", "gruneisen_parameter": 2.59, "slope_cm-1_per_GPa": 6.2, "kinetic_energy_and_motion": "O 98%; stretches Ta–O"}, {"frequency_cm-1": 480, "symmetry": "A2′", "allowed_in": "neither Raman nor infrared", "gruneisen_parameter": 0.44, "slope_cm-1_per_GPa": 1.1, "kinetic_energy_and_motion": "O 94%"}, {"frequency_cm-1": 492, "symmetry": "E′", "allowed_in": "Raman and infrared", "gruneisen_parameter": 2.35, "slope_cm-1_per_GPa": 5.8, "kinetic_energy_and_motion": "O 98%; stretches Ta–O"}, {"frequency_cm-1": 493, "symmetry": "E′", "allowed_in": "Raman and infrared", "gruneisen_parameter": 2.38, "slope_cm-1_per_GPa": 5.9, "kinetic_energy_and_motion": "O 98%; stretches Ta–O"}, {"frequency_cm-1": 513, "symmetry": "A2″", "allowed_in": "infrared", "gruneisen_parameter": 1.94, "slope_cm-1_per_GPa": 5.0, "kinetic_energy_and_motion": "O 97%; stretches Ta–O"}, {"frequency_cm-1": 524, "symmetry": "E″", "allowed_in": "Raman", "gruneisen_parameter": 2.36, "slope_cm-1_per_GPa": 6.2, "kinetic_energy_and_motion": "O 99%; stretches Ta–O"}, {"frequency_cm-1": 555, "symmetry": "A1″", "allowed_in": "neither Raman nor infrared", "gruneisen_parameter": 0.9, "slope_cm-1_per_GPa": 2.5, "kinetic_energy_and_motion": "O 98%"}, {"frequency_cm-1": 556, "symmetry": "E′", "allowed_in": "Raman and infrared", "gruneisen_parameter": 2.24, "slope_cm-1_per_GPa": 6.2, "kinetic_energy_and_motion": "O 99%; stretches Ta–O"}, {"frequency_cm-1": 558, "symmetry": "A1′", "allowed_in": "Raman", "gruneisen_parameter": 0.89, "slope_cm-1_per_GPa": 2.5, "kinetic_energy_and_motion": "O 97%"}, {"frequency_cm-1": 573, "symmetry": "E″", "allowed_in": "Raman", "gruneisen_parameter": 1.96, "slope_cm-1_per_GPa": 5.6, "kinetic_energy_and_motion": "O 99%; stretches Ta–O"}, {"frequency_cm-1": 611, "symmetry": "E′", "allowed_in": "Raman and infrared", "gruneisen_parameter": 1.76, "slope_cm-1_per_GPa": 5.4, "kinetic_energy_and_motion": "O 99%; stretches Ta–O"}, {"frequency_cm-1": 625, "symmetry": "A2″", "allowed_in": "infrared", "gruneisen_parameter": 1.9, "slope_cm-1_per_GPa": 5.9, "kinetic_energy_and_motion": "O 100%; stretches Ta–O"}, {"frequency_cm-1": 626, "symmetry": "A1″", "allowed_in": "neither Raman nor infrared", "gruneisen_parameter": 1.86, "slope_cm-1_per_GPa": 5.8, "kinetic_energy_and_motion": "O 100%; stretches Ta–O"}, {"frequency_cm-1": 630, "symmetry": "A2′", "allowed_in": "neither Raman nor infrared", "gruneisen_parameter": 1.86, "slope_cm-1_per_GPa": 5.8, "kinetic_energy_and_motion": "O 100%; stretches Ta–O"}, {"frequency_cm-1": 632, "symmetry": "A1′", "allowed_in": "Raman", "gruneisen_parameter": 1.83, "slope_cm-1_per_GPa": 5.8, "kinetic_energy_and_motion": "O 100%; stretches Ta–O"}, {"frequency_cm-1": 652, "symmetry": "E″", "allowed_in": "Raman", "gruneisen_parameter": 1.62, "slope_cm-1_per_GPa": 5.3, "kinetic_energy_and_motion": "O 99%; stretches Ta–O"}, {"frequency_cm-1": 653, "symmetry": "E″", "allowed_in": "Raman", "gruneisen_parameter": 1.62, "slope_cm-1_per_GPa": 5.3, "kinetic_energy_and_motion": "O 99%; stretches Ta–O"}, {"frequency_cm-1": 675, "symmetry": "E′", "allowed_in": "Raman and infrared", "gruneisen_parameter": 1.51, "slope_cm-1_per_GPa": 5.1, "kinetic_energy_and_motion": "O 99%; stretches Ta–O"}, {"frequency_cm-1": 679, "symmetry": "E′", "allowed_in": "Raman and infrared", "gruneisen_parameter": 1.54, "slope_cm-1_per_GPa": 5.2, "kinetic_energy_and_motion": "O 99%; stretches Ta–O"}, {"frequency_cm-1": 701, "symmetry": "E″", "allowed_in": "Raman", "gruneisen_parameter": 1.69, "slope_cm-1_per_GPa": 5.9, "kinetic_energy_and_motion": "O 99%; stretches Ta–O"}, {"frequency_cm-1": 706, "symmetry": "E″", "allowed_in": "Raman", "gruneisen_parameter": 1.67, "slope_cm-1_per_GPa": 5.9, "kinetic_energy_and_motion": "O 99%; stretches Ta–O"}, {"frequency_cm-1": 738, "symmetry": "A2′", "allowed_in": "neither Raman nor infrared", "gruneisen_parameter": 1.44, "slope_cm-1_per_GPa": 5.3, "kinetic_energy_and_motion": "O 93%; stretches Ta–O"}, {"frequency_cm-1": 840, "symmetry": "A1″", "allowed_in": "neither Raman nor infrared", "gruneisen_parameter": 1.32, "slope_cm-1_per_GPa": 5.5, "kinetic_energy_and_motion": "O 98%; stretches Ta–O"}, {"frequency_cm-1": 841, "symmetry": "A1′", "allowed_in": "Raman", "gruneisen_parameter": 1.32, "slope_cm-1_per_GPa": 5.5, "kinetic_energy_and_motion": "O 99%; stretches Ta–O"}, {"frequency_cm-1": 880, "symmetry": "E′", "allowed_in": "Raman and infrared", "gruneisen_parameter": 1.03, "slope_cm-1_per_GPa": 4.5, "kinetic_energy_and_motion": "O 100%; stretches Ta–O"}, {"frequency_cm-1": 881, "symmetry": "E′", "allowed_in": "Raman and infrared", "gruneisen_parameter": 1.03, "slope_cm-1_per_GPa": 4.5, "kinetic_energy_and_motion": "O 100%; stretches Ta–O"}, {"frequency_cm-1": 920, "symmetry": "E″", "allowed_in": "Raman", "gruneisen_parameter": 0.99, "slope_cm-1_per_GPa": 4.5, "kinetic_energy_and_motion": "O 100%; stretches Ta–O"}, {"frequency_cm-1": 922, "symmetry": "E″", "allowed_in": "Raman", "gruneisen_parameter": 0.98, "slope_cm-1_per_GPa": 4.5, "kinetic_energy_and_motion": "O 100%; stretches Ta–O"}, {"frequency_cm-1": 930, "symmetry": "A2″", "allowed_in": "infrared", "gruneisen_parameter": 1.03, "slope_cm-1_per_GPa": 4.8, "kinetic_energy_and_motion": "O 98%; stretches Ta–O"}, {"frequency_cm-1": 992, "symmetry": "A1″", "allowed_in": "neither Raman nor infrared", "gruneisen_parameter": 0.92, "slope_cm-1_per_GPa": 4.5, "kinetic_energy_and_motion": "O 96%; stretches Ta–O"}], "bulk_modulus_GPa": 200, "percent_change_of_axes_for_1_percent_of_volume": {"a": 0.33, "c": 0.34}}, "ground_state": {"method": "r²SCAN", "program": "dft", "energy_above_hull_meV_per_atom": 0, "magnetic_order": "none"}, "notes_on_the_results": {"notes": ["A separate calculation of its harmonic spectrum, by frozen waves, found no imaginary mode at its own wavevectors.", "The remaining notes are on the crystal's structure and ground state.", "The ground state's band edges weren't searched for again with spin–orbit coupling, so its gap with that may be too wide.", "Without spin–orbit coupling, a wide gap in r²SCAN of an oxide of Bi is typically within about 10% of the measured edge of absorption."]}, "run_times": {"this_property": ["r²SCAN relaxation in a fixed cell, 7 runs (54 atoms, 72 k-points): from 63 s (4 steps) to 1.8 min (5 steps) on 16 vCPUs (AMD EPYC), summing to 9.3 min.", "r²SCAN DFPT Γ-point phonons with their ground state, 3 runs (54 atoms, 32 k-points): 5.5 to 7.0 min each on 16 vCPUs (AMD EPYC), summing to 18 min.", "Together these used 7.4 vCPU-hours."]}}